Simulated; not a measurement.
{"defect": "a vacancy of N", "place": "2.4 Å into the amorphous Si₂N₂O from interface 1, Si(001) under Si₂N₂O", "stack": "Si₂N₂O on Si(001)", "series": ["the N vacancy in a stack of Si₂N₂O on Si(001), by its depth at interface 1, Si(001) under Si₂N₂O"], "model": "The clean cell has 244 atoms and is 11.5 × 11.5 Å in the plane. It repeats 18 Å of Si and 10 Å of amorphous Si₂N₂O, with no vacuum. In the plane the Si has r²SCAN's lattice constant (a = 5.444 Å). The film is one small, fully bonded network of about 2.9 g/cm³, which stands in for the glass. The channel's atoms with one, two and three bonds to O or N number 2, 6 and 1 at interface 1, and 2, 6 and 1 at interface 2. The cell is one of 48 networks that were annealed by switching bonds under a model of springs, with eight H atoms on chosen sorts of site. The learned potential PET-MAD relaxed the lowest, and r²SCAN chose among eight for a low energy, a clean gap, a small field in the channel and a usual density. The first choice broke bonds as it aged, and this is a later one. The cell was aged until 47 anneals and pushes with PET-MAD proposed nothing that r²SCAN put 0.01 eV lower. r²SCAN then relaxed its atoms and its period. A real interface has many local structures, and this is only one.", "method": "Plane-wave PAW DFT in our DFT code, with waves that fade out about a cutoff of 510 eV and end at 561, the one k-point (¼, ¼, ¼) and 0.01 eV of Gaussian smearing. The meta-GGA r²SCAN and the screened hybrid HSE06 each relaxed all the atoms, at a fixed lattice. The learned potential PET-MAD, which knows no charge, relaxed 102 starts near this site and proposed 23 forms. Rough neutral single points, and then the relaxed states' orbitals, suggested which charges could be stable with the Fermi level between about -1.6 and 2.7 eV on HSE06's scale below. No charge past ±4 was tried, nor past ±2 in a cell that differs from the clean one only by an O atom or an added H. r²SCAN relaxed the likeliest forms, and some that were built by rule, with the charge +3, +1, 0, −1 or −3. In each charge that it held, it also relaxed any new form among the lowest two that another learned potential found from those forms and 32 or more distortions. That search had two rounds, whose starts and forms are counted together, repeats included. The second had more and other distortions, and handed up to twice as many forms to r²SCAN. HSE06 relaxed the lowest of them and further starts, with the charge +1, 0 or −1. Each charge's lowest state was then solved again, in every functional, with a free spin and a search for lower electronic states. A charge counts only if it stays at the defect. Its periodic images are removed by this study's own solution of Komsa and Pasquarello's model, with a Gaussian charge and a fitted dipole between layers of calculated permittivity, lined up at the far atoms. As a check, HSE06 relaxed each state again in a cell of twice the area, without that search. A layer's band edges are calculated apart, in the same functional on a k-mesh, and lined up by the potential at its inner atoms. They are the bulk material's, and lack a thin layer's confinement, though a monolayer's are those of the lone sheet. A crystal's have r²SCAN's shift from spin–orbit coupling, which nothing else has, and a glass's lie in the tails of its bands. No energy has vibrations or temperature.", "known_errors": "Against 10 measured levels of dangling bonds at Si and SiC under SiO₂, HSE06 was 0.58 eV off on average (28% of the gap). That failed our check, as it did no better between like cases than predicting no change. On Si its +1/0 levels were on average 0.31 eV too low (28%), and its 0/−1 levels 0.13 eV too high (12%). On SiC those of a C adatom over a second-layer C, which may not be the measured centre, were 2.01 eV too high (62%). Against 46 measured levels of main-group defects in bulk crystals, placed in the middle of such stacks' channels, HSE06 gave a value for 43, and was 0.13 eV off on average (7% of the gap). That missed our marks, but beat predicting no change between like cases. Against 24 measured levels of transition metals placed likewise, HSE06 was 0.18 eV off on average (13% of the gap). That passed our check. Against 9 measured levels in insulators, which are less surely assigned, HSE06 gave a value for 7, and was 0.54 eV off on average (8% of the insulator's calculated gap), mostly too low. That missed our marks, but beat predicting no change between like cases. Against 36 measured valence offsets at insulators, HSE06 was 0.73 eV off on average (36% of their size), mostly too low. That missed our marks, but beat predicting no change between like cases. HSE06's isotropic hyperfine couplings were a median of 22% from 9 measured ones. That missed our marks, but beat predicting no change between like cases. A 4×4 k-mesh moved r²SCAN's formation energies of seven defects by up to 0.03 eV (about 1%) in a stack on Si that is 12 Å wide, and a Si vacancy's by 0.18 eV (about 5%) in one of 11 Å. The search for forms had one round unless the method says two, and it can miss a lower one, above all in a glass. After one round, a harder search put some charge over 0.1 eV lower in r²SCAN in 18 of 70 random defects, by 0.55 eV on average (19% of those formation energies) and up to 1.3. After two, a third round did so in 8 of 50 others, by 0.47 eV on average (23% of those formation energies) and up to 1.0. A state with fewer than two unpaired electrons had our DFT code's light search for lower electronic states, and its standard one lowered none of 180 such states. In 139 defects, VASP's r²SCAN levels on the same structures differed by 0.02 eV on average (0.8% of the first layer's HSE06 gap).", "notes": ["In HSE06's charge +1 a neighbouring O has moved into the vacant site and left its own, which makes another defect. So a level between such a charge and another joins two different defects.", "The defect may have further levels in its own layer's wider gap, since a charge whose orbital lies in the bands of Si can't be kept on it here.", "At a level outside the gap of Si, one of the two charges would in time give its carrier to those bands. It stays at the defect here, since this thin cell's gap is wider or its own atoms hold it."], "conventions": "Edges, levels and orbitals count from each functional's own valence edge of Si, where that layer comes nearest to the defect. A formation energy has the Fermi level there, and exchanges atoms with N₂ molecules. Atoms keep their numbers in the clean stack. The near atoms' places count from the defect's centre, with z across the layers. Each is at its periodic image nearest that, so a bond may cross the cell's edge. An IAO charge is an atom's charge in our DFT code's intrinsic atomic orbitals. A distortion includes any shift of whole layers against each other, which so small a cell can exaggerate.", "the_site_in_the_clean_stack_in_HSE06": {"atoms": [{"atom": "N141", "bonds_angstrom": ["Si 1.685", "Si 1.726", "Si 1.742"], "bond_angles_degrees": [116.5, 118.4, 124.1], "iao_charge": -1.15}], "distances_between_its_neighbours_angstrom": [2.94, 2.95, 3.01]}, "band_edges_eV": {"HSE06": {"Si": {"valence": 0.0, "conduction": 1.13}, "amorphous Si₂N₂O": {"valence": -1.59, "conduction": 3.42}}, "HISS": {"Si": {"valence": 0.0, "conduction": 1.41}, "amorphous Si₂N₂O": {"valence": -1.88, "conduction": 4.0}}, "TASK": {"Si": {"valence": 0.0, "conduction": 1.0}, "amorphous Si₂N₂O": {"valence": -1.47, "conduction": 3.82}}, "r²SCAN": {"Si": {"valence": 0.0, "conduction": 0.76}, "amorphous Si₂N₂O": {"valence": -1.23, "conduction": 2.84}}, "G₀W₀ from HSE06, in the bulk crystal, on HSE06's scale, with no like correction to the defect's levels": {"known_error": "G₀W₀'s edges aren't shown to be better than the hybrids'. It has no vertex terms or vibrations, its gap of Si is 1.41 eV, or 26% over the 1.12 measured at room temperature, and a start from r²SCAN made seven crystals' gaps 6 to 15% narrower.", "Si": {"valence": -0.55, "conduction": 0.86}}}, "lowest held charges as the Fermi level rises through the gap of Si": {"HSE06": ["+1"], "HISS": ["+1"], "TASK": ["+1", "−1"], "r²SCAN": ["+1"]}, "charge_transition_levels": [{"charges": "+1/0", "eV": {"HSE06": 1.67, "HISS": 1.91, "TASK": 1.39, "r²SCAN": 1.32}, "against Si": {"over the conduction edge": ["HSE06", "HISS", "TASK", "r²SCAN"]}, "in_HSE06": {"both_charges_can_be_the_lowest": false, "mass_weighted_distortion_angstrom_root_u": 13.2, "note": "The two charges differ in their bonds, so the distortion and any relaxation energy include that rebonding, which may have a barrier.", "from the edges of Si, eV": {"over_valence": 1.67, "under_conduction": -0.54}, "from the edges of amorphous Si₂N₂O, eV": {"over_valence": 3.26, "under_conduction": 1.75}, "eV in a cell of twice the area": 1.68}}, {"charges": "+1/−1", "eV": {"HSE06": 1.24, "HISS": 1.5, "TASK": 0.98, "r²SCAN": 0.95}, "against Si": {"over the conduction edge": ["HSE06", "HISS", "r²SCAN"], "in the gap": ["TASK"]}, "in_HSE06": {"both_charges_can_be_the_lowest": true, "mass_weighted_distortion_angstrom_root_u": 14.0, "note": "The two charges differ in their bonds, so the distortion and any relaxation energy include that rebonding, which may have a barrier.", "from the edges of Si, eV": {"over_valence": 1.24, "under_conduction": -0.11}, "from the edges of amorphous Si₂N₂O, eV": {"over_valence": 2.82, "under_conduction": 2.19}, "eV in a cell of twice the area": 1.23}}, {"charges": "0/−1", "eV": {"HSE06": 0.8, "HISS": 1.08, "TASK": 0.58, "r²SCAN": 0.58}, "against Si": {"in the gap": ["HSE06", "HISS", "TASK", "r²SCAN"]}, "in_HSE06": {"both_charges_can_be_the_lowest": false, "mass_weighted_distortion_angstrom_root_u": 2.5, "note": "The two charges differ in their bonds, so the distortion and any relaxation energy include that rebonding, which may have a barrier.", "from the edges of Si, eV": {"over_valence": 0.8, "under_conduction": 0.32}, "from the edges of amorphous Si₂N₂O, eV": {"over_valence": 2.39, "under_conduction": 2.62}, "at the fixed atoms of charge −1": {"vertical_level_eV": -0.01, "relaxation_energy_eV": 0.82}, "eV in a cell of twice the area": 0.78}}], "U = E(q+1) + E(q−1) − 2E(q), in eV, by q": {"0": {"HSE06": -0.87, "HISS": -0.83, "TASK": -0.81, "r²SCAN": -0.74}}, "charge_states": [{"charge": "+1", "formation_energy_eV": {"HSE06": 2.43, "HISS": 2.61, "r²SCAN": 2.87}, "in_HSE06": {"net_spin_moment_mu_B": 0, "atoms": [{"atom": "Si186", "bonds_angstrom": {"O222": 1.595, "N151": 1.695, "O228": 1.769, "Si219": 2.391}, "bond_angles_degrees": [101.4, 102.0, 106.2, 106.5, 113.9, 124.5], "iao_charge": 1.23, "iao_charge_in_the_clean_stack": 1.66}, {"atom": "Si215", "bonds_angstrom": {"O235": 1.607, "N134": 1.702, "N158": 1.711, "O228": 1.802}, "bond_angles_degrees": [103.0, 104.0, 108.0, 109.8, 114.1, 117.1], "iao_charge": 1.59, "iao_charge_in_the_clean_stack": 1.55}, {"atom": "Si199", "bonds_angstrom": {"N159": 1.665, "N146": 1.696, "N128": 1.754, "O228": 1.789}, "bond_angles_degrees": [89.5, 93.5, 94.3, 117.4, 126.0, 138.8], "iao_charge": 1.5, "iao_charge_in_the_clean_stack": 1.48}, {"atom": "Si219", "bonds_angstrom": {"N122": 1.703, "N171": 1.711, "N167": 1.724, "Si186": 2.391}, "bond_angles_degrees": [100.6, 102.1, 112.0, 112.3, 114.3, 116.1], "iao_charge": 1.18, "iao_charge_in_the_clean_stack": 1.6}, {"atom": "O228", "bonds_angstrom": {"Si186": 1.769, "Si199": 1.789, "Si215": 1.802}, "bond_angles_degrees": [112.5, 116.1, 130.9], "iao_charge": -0.82, "iao_charge_in_the_clean_stack": -0.93}], "distances_across_the_defect_angstrom": {"Si215–Si199": 2.99, "Si186–Si199": 3.02, "Si186–Si215": 3.25}, "new_bonds_angstrom": {"Si186–Si219": 2.39, "Si199–O228": 1.79, "Si215–O228": 1.8}, "broken_bonds_angstrom": {"Si219–O228": 3.5}, "largest_move_of_a_host_atom_angstrom": {"within 5 Å": 2.51, "beyond": 0.39}, "included_correction_for_periodic_images_eV": 0.11, "near_atoms_angstrom": {"O228": [0.1, 0.03, 0.08], "Si215": [-0.83, -1.17, -0.89], "Si199": [0.85, 1.3, -0.93], "Si186": [0.23, 0.26, 1.83], "N128": [-0.6, 1.52, -1.9], "O235": [-2.35, -0.87, -0.45], "N159": [2.32, 0.53, -1.03], "O222": [-1.18, 0.93, 2.17], "N158": [-0.38, -2.68, -0.23], "N151": [0.15, -1.34, 2.4], "Si195": [0.58, -2.51, 1.24], "N134": [-0.58, -1.17, -2.57], "Si188": [3.02, -0.66, 0.12], "N121": [2.22, -2.06, 0.81], "N146": [0.86, 2.96, -0.59], "Si189": [-0.79, 3.12, -1.14], "Si112": [-0.68, 0.48, -3.32], "Si219": [2.34, 1.12, 2.55], "N122": [3.4, 0.5, 1.37], "N167": [2.41, 2.84, 2.64], "N171": [2.7, 0.7, 4.17]}}, "change of HSE06's formation energy in a cell of twice the area, eV": 0.01, "higher_forms_without_the_electronic_search": {"r²SCAN": [{"eV_higher": 0.07, "net_spin_moment_mu_B": 0, "new_bonds_angstrom": {"Si186–Si193": 2.4, "Si199–O222": 1.82, "Si215–O222": 1.77}, "broken_bonds_angstrom": {"Si193–O222": 3.86}}, {"eV_higher": 0.61, "net_spin_moment_mu_B": 0, "new_bonds_angstrom": {"N159–Si215": 1.76, "Si186–O235": 1.63, "Si199–Si213": 2.33}, "broken_bonds_angstrom": {"N159–Si213": 3.11, "Si180–O235": 3.36}}, {"eV_higher": 1.32, "net_spin_moment_mu_B": 0, "new_bonds_angstrom": {"Si186–Si215": 2.45, "Si199–O228": 1.83}}]}}, {"charge": "0", "formation_energy_eV": {"HSE06": 4.1, "HISS": 4.52, "r²SCAN": 4.19}, "in_HSE06": {"net_spin_moment_mu_B": 1, "atoms": [{"atom": "Si186", "bonds_angstrom": {"O222": 1.609, "O228": 1.614, "N151": 1.728, "Si199": 2.399}, "bond_angles_degrees": [97.4, 102.2, 104.7, 106.5, 112.9, 129.9], "iao_charge": 1.25, "iao_charge_in_the_clean_stack": 1.66}, {"atom": "Si215", "bonds_angstrom": {"O235": 1.631, "N134": 1.709, "N158": 1.737}, "bond_angles_degrees": [106.2, 110.6, 111.4], "iao_charge": 1.18, "iao_charge_in_the_clean_stack": 1.55}, {"atom": "Si199", "bonds_angstrom": {"N159": 1.706, "N146": 1.77, "N128": 1.812, "Si186": 2.399}, "bond_angles_degrees": [86.1, 106.5, 109.9, 112.1, 114.3, 126.9], "iao_charge": 1.07, "iao_charge_in_the_clean_stack": 1.48}], "distances_across_the_defect_angstrom": {"Si186–Si199": 2.4, "Si215–Si199": 2.91, "Si186–Si215": 3.13}, "new_bonds_angstrom": {"Si186–Si199": 2.4}, "largest_move_of_a_host_atom_angstrom": {"within 5 Å": 0.55, "beyond": 0.25}, "hirshfeld_spins": {"Si215": 0.38, "Si199": 0.12, "Si186": 0.08}, "hyperfine_couplings_MHz": [{"atom": "Si215", "isotope": "Si-29", "isotropic": -628.1, "principal_values": [-727.8, -578.4, -578.0]}, {"atom": "Si199", "isotope": "Si-29", "isotropic": -69.7, "principal_values": [-86.1, -63.1, -59.8]}, {"atom": "Si186", "isotope": "Si-29", "isotropic": -52.9, "principal_values": [-64.5, -49.3, -44.8]}, {"atom": "O235", "isotope": "O-17", "isotropic": -34.8, "principal_values": [-47.2, -28.9, -28.4]}], "localised_orbitals": [{"eV": -0.46, "spin": "up", "filling": 1.0, "share_on_the_near_atoms": 0.41, "largest_shares": {"Si215": 0.14, "Si199": 0.05, "N134": 0.04, "Si186": 0.04}}, {"eV": 1.46, "spin": "down", "filling": 0.0, "share_on_the_near_atoms": 0.82, "largest_shares": {"Si215": 0.32, "Si199": 0.12, "Si186": 0.08}}], "included_correction_for_periodic_images_eV": 0.0, "near_atoms_angstrom": {"Si199": [0.73, 1.19, -0.57], "Si186": [0.04, 0.33, 1.56], "Si215": [-0.76, -1.27, -1.0], "N128": [-0.66, 1.36, -1.72], "N159": [2.25, 0.49, -0.9], "N151": [-0.06, -1.3, 2.12], "O235": [-2.29, -0.98, -0.51], "O222": [-1.36, 0.95, 2.05], "Si195": [0.55, -2.52, 1.14], "N158": [-0.34, -2.83, -0.35], "O228": [1.12, 0.86, 2.64], "N134": [-0.65, -1.29, -2.71], "Si188": [3.02, -0.66, 0.2], "N146": [0.85, 2.95, -0.64], "N121": [2.22, -2.07, 0.85], "Si112": [-0.7, 0.43, -3.24], "Si189": [-0.8, 3.05, -1.13]}}, "change of HSE06's formation energy in a cell of twice the area, eV": 0.02, "higher_forms_without_the_electronic_search": {"r²SCAN": [{"eV_higher": 0.03, "net_spin_moment_mu_B": 1, "new_bonds_angstrom": {"N128–Si215": 1.75, "Si186–Si199": 2.4}, "broken_bonds_angstrom": {"N128–Si189": 2.95}}, {"eV_higher": 0.11, "net_spin_moment_mu_B": 1, "new_bonds_angstrom": {"Si186–Si193": 2.29, "Si199–O222": 1.61}, "broken_bonds_angstrom": {"Si193–O222": 3.27}}]}}, {"charge": "−1", "formation_energy_eV": {"HSE06": 4.9, "HISS": 5.61, "r²SCAN": 4.77}, "in_HSE06": {"net_spin_moment_mu_B": 0, "atoms": [{"atom": "Si186", "bonds_angstrom": {"O222": 1.615, "O228": 1.627, "N151": 1.744, "Si199": 2.331}, "bond_angles_degrees": [95.9, 100.3, 104.6, 115.8, 116.4, 120.6], "iao_charge": 1.24, "iao_charge_in_the_clean_stack": 1.66}, {"atom": "Si215", "bonds_angstrom": {"O235": 1.67, "N134": 1.748, "N158": 1.776, "Si199": 2.491}, "bond_angles_degrees": [101.1, 103.7, 105.2, 106.6, 108.5, 129.6], "iao_charge": 0.98, "iao_charge_in_the_clean_stack": 1.55}, {"atom": "Si199", "bonds_angstrom": {"N159": 1.746, "N128": 1.837, "N146": 1.99, "Si186": 2.331, "Si215": 2.491}, "iao_charge": 0.88, "iao_charge_in_the_clean_stack": 1.48}], "distances_across_the_defect_angstrom": {"Si186–Si199": 2.33, "Si215–Si199": 2.49, "Si186–Si215": 3.14}, "new_bonds_angstrom": {"Si186–Si199": 2.33, "Si199–Si215": 2.49}, "largest_move_of_a_host_atom_angstrom": {"within 5 Å": 0.66, "beyond": 0.3}, "localised_orbitals": [{"eV": 0.18, "spin": "both", "filling": 1.0, "share_on_the_near_atoms": 0.77, "largest_shares": {"Si215": 0.22, "Si199": 0.13, "Si186": 0.09, "N134": 0.07}}], "included_correction_for_periodic_images_eV": 0.11, "near_atoms_angstrom": {"Si199": [0.59, 0.92, -0.59], "Si186": [0.06, 0.38, 1.61], "Si215": [-0.62, -1.21, -1.01], "N128": [-0.74, 1.38, -1.77], "O235": [-2.19, -0.98, -0.51], "N159": [2.25, 0.46, -0.89], "N151": [-0.02, -1.28, 2.12], "O222": [-1.38, 0.91, 2.14], "Si195": [0.56, -2.52, 1.12], "N158": [-0.29, -2.84, -0.37], "O228": [1.11, 0.86, 2.75], "N146": [0.86, 2.89, -0.68], "Si188": [3.03, -0.66, 0.2], "N134": [-0.7, -1.31, -2.75], "N121": [2.24, -2.08, 0.85], "Si189": [-0.76, 3.02, -1.15], "Si112": [-0.75, 0.41, -3.25]}}, "change of HSE06's formation energy in a cell of twice the area, eV": -0.01, "higher_forms_without_the_electronic_search": {"HSE06": [{"eV_higher": 0.12, "net_spin_moment_mu_B": 0, "new_bonds_angstrom": {"Si186–Si193": 2.27, "Si199–Si215": 2.3, "Si199–O222": 1.62}, "broken_bonds_angstrom": {"N146–Si199": 2.77, "Si193–O222": 3.13}}], "r²SCAN": [{"eV_higher": 0.11, "net_spin_moment_mu_B": 0, "new_bonds_angstrom": {"Si186–Si193": 2.27, "Si199–Si215": 2.29, "Si199–O222": 1.62}, "broken_bonds_angstrom": {"N146–Si199": 2.78, "Si193–O222": 3.14}}, {"eV_higher": 0.25, "net_spin_moment_mu_B": 0, "new_bonds_angstrom": {"N159–Si215": 2.08, "Si186–Si215": 2.41, "Si199–Si213": 2.33}, "broken_bonds_angstrom": {"N159–Si213": 3.1}}, {"eV_higher": 0.31, "net_spin_moment_mu_B": 0, "new_bonds_angstrom": {"Si110–Si215": 2.34, "N134–Si199": 1.92, "Si186–Si199": 2.42}, "broken_bonds_angstrom": {"Si110–N134": 3.18}}, {"eV_higher": 0.42, "net_spin_moment_mu_B": 0, "new_bonds_angstrom": {"N128–Si215": 1.72, "Si186–Si199": 2.4}, "broken_bonds_angstrom": {"N128–Si189": 2.96}}]}}], "charges_tried_and_not_held": {"r²SCAN": {"+3": "a hole lay in the stack's own filled states, wholly or in part", "−3": "an electron lay in the stack's own empty states, wholly or in part"}}, "agreement_of_the_functionals": {"formation_energies_of_one_sign": "3 of 3"}, "run_times": ["r²SCAN relaxation in our DFT code, 31 runs (243 to 244 atoms): 43 to 812 s each on 16 vCPUs (AMD EPYC, Intel Xeon).", "search of the defect's forms with the learned potential PET-MAD, 2 runs (243 atoms): 523 to 976 s each on 16 vCPUs (AMD EPYC).", "r²SCAN single point with a search for lower states in our DFT code, 4 runs (243 to 244 atoms): 87 to 267 s each on 16 vCPUs (AMD EPYC, Intel Xeon).", "r²SCAN rough single points on the proposed forms in our DFT code, 6 runs (243 atoms): 69 to 249 s each on 16 vCPUs (AMD EPYC, Intel Xeon).", "relaxations with a learned potential, and not DFT, 6 runs (243 atoms): 6 to 13 s each on one shared H100.", "HSE06 relaxation in our DFT code, 6 runs (243 to 244 atoms): 251 to 1,059 s each on 16 vCPUs (AMD EPYC, Intel Xeon).", "HSE06 single point with a search for lower states in our DFT code, 5 runs (243 to 244 atoms): 364 to 552 s each on 32 vCPUs (AMD EPYC).", "HISS single point with a search for lower states in our DFT code, 4 runs (243 to 244 atoms): 365 to 550 s each on 32 vCPUs (AMD EPYC).", "TASK single point with a search for lower states in our DFT code, 4 runs (243 to 244 atoms): 93 to 160 s each on 16 vCPUs (AMD EPYC).", "HSE06 relaxation in our DFT code (488 atoms): 35 s on one H200.", "HSE06 relaxation in our DFT code, 2 runs (487 atoms): 780 to 1,533 s each on 32 vCPUs (AMD EPYC, Intel Xeon).", "HSE06 relaxation in our DFT code (487 atoms): 60 s on one H100."]}